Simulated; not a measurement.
{"formula": "Zr3Cu2Al7", "space_group": "R-3m", "property": "plasma frequency and Fermi velocity", "method": {"name": "r²SCAN", "program": "The DFT code and BoltzTraP2 26.3.1", "known_error": "In our tests on 28 metals, its plasma frequencies missed the measured ones by 13% in the median and were mostly too high, most of all in the magnets Fe and FeSn, at 1.7 and 2.6 times the measured."}, "notes": ["BoltzTraP2 interpolated the bands from 290 irreducible k-points. The sums over the Fermi surface are at 300 K, without spin–orbit coupling. The plasma frequency is Drude's, unscreened. All electrons are taken to have one mean free path λ, which isn't calculated. Correlations that make electrons heavier are left out."], "values": {"plasma_frequency_eV": 2.78, "rms_fermi_velocity_1e5_m_per_s": 4.02, "resistivity_times_mean_free_path_1e-16_ohm_m2": 28.0, "lowest_plasma_frequency_eV": 2.72, "highest_plasma_frequency_eV": 2.82, "resistivity_times_mean_free_path_along_best_axis_1e-16_ohm_m2": 26.9, "resistivity_times_mean_free_path_along_worst_axis_1e-16_ohm_m2": 30.7}, "structure": {"cell": {"a": 5.283, "c": 24.412}, "sites": [["Zr", "3a", 0, 0, 0], ["Zr", "6c", 0, 0, 0.1428], ["Cu", "6c", 0, 0, 0.3344], ["Al", "3b", 0, 0, 0.5], ["Al", "18h", 0.1639, 0.8361, 0.2534]], "relaxed_in": "r²SCAN", "starting_structure": "a calculated one from the Alexandria database"}, "ground_state": {"method": "r²SCAN", "program": "dft", "energy_above_hull_meV_per_atom": 39, "magnetic_order": "none"}, "notes_on_the_results": {"notes": ["The plasma frequency is 2.82 eV in the ab plane and 2.72 along c, with a root mean square of 2.78. On their own k-mesh, these sums have 0.30 states per eV and atom at the Fermi level.", "The resistivity times λ is 26.9 × 10⁻¹⁶ Ω m² in the ab plane and 30.7 along c, with a harmonic mean of 28.0."]}, "run_times": {"this_property": ["r²SCAN single point with band energies (12 atoms, 256 k-points, bands at 48 k-points): 15 s on 4 vCPUs (AMD EPYC).", "r²SCAN single point with band energies, 4 runs (12 atoms, 256 k-points): from 9 s (bands at 132 k-points) to 12 s (bands at 320 k-points) on 16 vCPUs (AMD EPYC), summing to 42 s.", "BoltzTraP2, band interpolation and Boltzmann transport, 3 runs (12 atoms, 5 bands): from 2 s (48 irreducible k-points) to 3 s (290 irreducible k-points) on 4 vCPUs (AMD EPYC), summing to 8 s.", "Together these used 13 vCPU-minutes."]}}